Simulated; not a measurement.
{"material": "amorphous SiO₂/largely crystalline HfO₂ with an oxide layer of 50% Mo and 50% Pm", "family": "dipole layers between amorphous silica and largely crystalline hafnia", "design": {"dopant": "Mo", "codopant": "Pm", "share": 50}, "added_cations_1e14_per_cm2": {"Mo": 3.63, "Pm": 3.63}, "method": "Learned potentials made this structure. NEP89 quenched the two films, and PET-MAD relaxed them, and then, with every mass set to 25 u, melted the middle of the stack at 5000 K, held it at 3200 K for 4.5 ps, cooled it to 1400 K in 9 ps and then to 100 K, and relaxed it. r²SCAN in our DFT code at 500 eV (PAW, Γ point, dipole correction) then relaxed it for up to 12 steps, towards 0.12 eV/Å. Atoms tagged 0 stayed where the potentials put them, and those tagged 2 moved as one body. The undoped stacks' and crystalline oxides' values were calculated beforehand in our DFT code, with the same PAW files. A threshold shift is the vacuum step of a blank, which is the same stack with a layer of HfO₂, less this stack's. The learned potential is poor for open 4f shells, so it melted La in place of Pm, and only the DFT relaxation tells the two apart. There Pm is trivalent, with its 4f electrons held in the core, so their levels are left out of the gap.", "check_against_measurements": "This method missed its check: for six elements, differences between mean shifts were 0.32 V off, where 0.25 was allowed and predicting no change gives 0.44. That supports a large change's direction, and not its size. The other quantities are unchecked. No measured shift was compared for Mo. No measured shift was compared for Pm.", "limits": "There is no silicon channel, gate metal or fixed charge, and the layer was put at the interface by hand. The potentials have no explicit long-range electrostatics. PET-MAD's energies favour large dipoles more than r²SCAN's do, so it probably exaggerates differences between layers. The slab's free faces can set its gap. The melt's height is fixed by an assumed volume for each oxide, which the added thickness mostly repeats.", "note": "This is one small glass. Its step scatters from glass to glass by 0.6 to 1.2 V, depending on the layer, so only the mean of many is a prediction. A state's shares are as our DFT code divides it among the atoms, and another division would give other shares.", "caution": "Some of these results are doubtful; see the notes after them.", "zero_of_the_shifts": "The blank only adds HfO₂ to HfO₂, which should shift nothing, yet its vacuum step lies 0.26 ± 0.05 V from that of the stack with no layer, for an unknown cause. So the zero of these shifts is unsure by about that much, and those from the blank were mostly more negative than the measured ones.", "threshold_shift_of_all_cells_V": {"mean": -0.366, "standard_error": 0.074, "cells": 124, "mean_from_the_stack_with_no_layer": -0.095}, "r2SCAN": {"vacuum_step_hafnia_less_silica_eV": -0.777, "slab_gap_eV": 2.549, "highest_filled_state_shares": {"O": 0.95, "Si": 0.0, "Hf": 0.05, "Pm": 0.0, "Mo": 0.0}, "lowest_empty_state_shares": {"O": 0.38, "Si": 0.01, "Hf": 0.0, "Pm": 0.03, "Mo": 0.58}, "threshold_shift_V": -0.831, "largest_force_left_eV_per_angstrom": 1.181, "dopants": {"Mo": {"effective_coordination_number": 4.27, "oxygen_bond_angstrom": 1.81, "share_of_its_oxygens_on_Si": 0.21, "share_of_its_oxygens_on_Hf": 0.32}, "Pm": {"effective_coordination_number": 6.54, "oxygen_bond_angstrom": 2.415, "share_of_its_oxygens_on_Si": 0.29, "share_of_its_oxygens_on_Hf": 0.42}}, "Si_O_Si_bridges": 45, "oxygens_on_one_Si": 6, "O_O_bonds": 0}, "structure_from_the_learned_potentials": {"cell_angstrom": [10.5, 10.5, 30.0], "elements": "O O O Si O Si O Si O O O Si Si O Si O Si O O Si O O O Si Si O O O Si Si O Si O Si O Si O Si O Si O O Si O Si O O O O Si O O O O O O O O O O Si O Si O Si O O O O O Si O Hf Hf O Hf O O O O O O Hf O Hf Hf O Hf O Hf O O O O O Hf Hf Hf O O Hf O Hf O O O O Hf Hf O O O Hf O O O Hf O O Hf O O O Hf O O O O O O Hf O Hf O O O Hf O O Hf O O Hf O O O O O O Pm O O Mo O Pm O Pm O O O Mo O O Mo Mo O O Pm O O", "tags": "11101001101000111110100100000011100101010110010010110101001111001000111022211212212212111122111211121212112121212212112221222121211121221212122111111111111111111111111111", "positions_angstrom": [[2.51, 6.073, 9.974], [0.268, 9.091, 12.673], [4.757, 0.058, 9.809], [3.048, 6.274, 8.462], [5.211, 5.367, 9.725], [3.704, 4.766, 5.996], [3.866, 1.414, 7.507], [3.577, 9.985, 10.771], [4.65, 3.788, 17.147], [5.513, 8.206, 5.382], [6.329, 4.476, 11.916], [8.765, 9.824, 6.315], [5.03, 0.634, 8.324], [2.208, 0.648, 5.558], [1.163, 7.886, 13.39], [5.075, 1.866, 13.462], [5.604, 6.874, 9.045], [6.605, 7.692, 12.906], [8.948, 1.775, 9.657], [8.962, 6.721, 6.506], [4.088, 5.951, 11.974], [8.94, 5.704, 7.785], [10.147, 10.12, 5.47], [2.941, 6.92, 11.283], [7.987, 1.631, 8.301], [7.657, 6.452, 5.535], [0.04, 3.918, 8.943], [5.44, 9.821, 7.432], [5.764, 9.775, 5.825], [8.961, 4.293, 8.582], [2.226, 6.36, 16.199], [7.457, 7.533, 11.574], [1.015, 1.473, 8.966], [3.611, 1.467, 5.907], [2.461, 5.691, 5.394], [4.892, 4.702, 11.222], [8.666, 0.412, 7.504], [9.813, 2.262, 12.473], [1.766, 6.825, 7.64], [1.025, 10.359, 9.074], [6.324, 6.992, 7.579], [8.041, 4.37, 9.899], [3.709, 2.103, 12.597], [6.371, 1.542, 8.374], [6.106, 6.777, 5.974], [9.376, 0.679, 12.241], [8.414, 3.063, 7.652], [5.112, 5.533, 5.571], [2.319, 9.819, 9.815], [1.471, 6.856, 6.031], [6.537, 7.541, 10.186], [10.326, 9.857, 10.045], [4.819, 0.511, 5.23], [3.386, 0.643, 11.884], [8.879, 8.308, 6.911], [4.042, 3.315, 11.478], [3.632, 4.993, 7.617], [3.628, 3.132, 5.584], [1.605, 6.921, 12.163], [0.371, 2.577, 11.268], [9.754, 9.743, 11.548], [8.475, 8.786, 11.458], [1.202, 9.896, 5.977], [1.726, 8.403, 5.497], [7.895, 4.59, 11.498], [1.096, 9.805, 7.581], [4.09, 7.516, 8.66], [7.354, 10.024, 5.498], [8.668, 3.425, 12.322], [3.683, 8.421, 11.353], [10.479, 2.453, 9.704], [10.402, 6.494, 5.764], [4.082, 9.5, 24.336], [9.339, 9.495, 24.348], [5.228, 0.747, 24.77], [2.471, 9.486, 20.44], [9.5, 1.285, 20.2], [0.302, 2.495, 22.951], [1.329, 4.292, 21.149], [5.554, 5.999, 22.951], [5.225, 4.25, 24.765], [0.208, 6.675, 18.27], [4.078, 5.997, 24.335], [8.084, 2.496, 22.765], [5.677, 9.425, 20.416], [1.42, 0.747, 23.233], [10.235, 5.014, 16.062], [9.342, 8.302, 18.295], [0.984, 10.484, 14.974], [9.138, 9.706, 20.934], [0.305, 9.497, 22.953], [8.08, 5.999, 22.764], [1.599, 0.767, 21.104], [7.721, 0.688, 15.713], [5.696, 9.249, 18.441], [1.414, 7.746, 23.229], [6.184, 7.337, 17.623], [2.448, 2.763, 20.703], [6.732, 7.802, 21.2], [2.788, 0.752, 24.709], [7.274, 0.134, 17.616], [10.482, 7.742, 24.763], [4.028, 5.916, 20.457], [5.224, 7.748, 24.767], [7.98, 6.792, 18.535], [6.917, 0.65, 21.193], [8.043, 0.748, 24.727], [7.77, 6.07, 20.438], [4.079, 2.497, 24.338], [4.078, 8.158, 20.559], [2.827, 5.994, 22.746], [4.666, 7.738, 16.367], [1.416, 4.245, 23.231], [2.833, 9.508, 22.748], [2.494, 2.417, 13.61], [5.56, 9.5, 22.956], [7.771, 2.366, 20.517], [9.395, 4.967, 20.201], [2.785, 4.248, 24.704], [9.336, 2.493, 24.348], [0.3, 5.994, 22.948], [7.93, 9.55, 19.43], [8.039, 7.748, 24.721], [6.67, 4.248, 23.247], [10.481, 4.244, 24.766], [6.959, 4.192, 21.05], [2.832, 2.495, 22.747], [4.585, 4.833, 14.483], [2.785, 7.749, 24.699], [2.255, 10.162, 18.418], [0.462, 0.836, 18.664], [5.602, 6.206, 19.256], [9.334, 5.993, 24.347], [0.202, 9.509, 19.624], [8.038, 4.246, 24.721], [8.088, 9.505, 22.765], [0.566, 6.119, 20.243], [10.486, 0.744, 24.768], [1.47, 7.785, 21.17], [6.674, 0.748, 23.25], [6.561, 5.774, 16.201], [5.559, 2.498, 22.957], [6.669, 7.748, 23.248], [2.958, 1.357, 15.989], [1.915, 2.296, 18.862], [0.529, 2.076, 16.621], [4.166, 0.301, 20.295], [4.831, 9.876, 14.565], [2.458, 5.988, 19.447], [3.009, 9.344, 16.25], [9.435, 0.046, 17.554], [10.445, 8.372, 16.567], [6.005, 0.72, 14.635], [9.374, 7.619, 20.561], [4.797, 7.268, 14.095], [5.49, 0.638, 16.623], [9.126, 9.56, 14.955], [4.055, 3.823, 20.355], [7.712, 8.645, 16.818], [10.434, 2.298, 13.95], [5.627, 4.28, 15.773], [2.526, 8.328, 14.129], [6.912, 1.81, 18.798], [1.384, 1.694, 15.139], [0.524, 6.489, 16.317], [7.099, 10.469, 13.532], [0.136, 7.182, 14.424], [4.242, 1.73, 18.212], [6.536, 2.882, 15.241], [8.334, 6.14, 11.71]]}, "structure_after_r2SCAN": {"cell_angstrom": [10.5, 10.5, 30.0], "elements": "O O O Si O Si O Si O O O Si Si O Si O Si O O Si O O O Si Si O O O Si Si O Si O Si O Si O Si O Si O O Si O Si O O O O Si O O O O O O O O O O Si O Si O Si O O O O O Si O Hf Hf O Hf O O O O O O Hf O Hf Hf O Hf O Hf O O O O O Hf Hf Hf O O Hf O Hf O O O O Hf Hf O O O Hf O O O Hf O O Hf O O O Hf O O O O O O Hf O Hf O O O Hf O O Hf O O Hf O O O O O O Pm O O Mo O Pm O Pm O O O Mo O O Mo Mo O O Pm O O", "tags": "11101001101000111110100100000011100101010110010010110101001111001000111022211212212212111122111211121212112121212212112221222121211121221212122111111111111111111111111111", "positions_angstrom": [[2.49, 6.167, 9.986], [0.14, 9.292, 12.799], [4.79, 0.123, 9.824], [3.048, 6.274, 8.462], [5.198, 5.429, 9.687], [3.704, 4.766, 5.996], [3.866, 1.414, 7.507], [3.576, 10.105, 10.76], [4.274, 4.408, 17.275], [5.513, 8.206, 5.382], [6.263, 4.545, 11.879], [8.765, 9.824, 6.315], [5.03, 0.634, 8.324], [2.208, 0.648, 5.558], [1.19, 8.164, 13.408], [5.04, 2.22, 13.231], [5.604, 6.915, 9.032], [6.524, 7.837, 12.799], [8.948, 1.779, 9.647], [8.962, 6.721, 6.506], [4.099, 6.124, 11.95], [8.94, 5.704, 7.785], [10.147, 10.12, 5.47], [2.942, 7.071, 11.26], [7.987, 1.631, 8.301], [7.657, 6.452, 5.535], [0.04, 3.918, 8.943], [5.44, 9.821, 7.432], [5.764, 9.775, 5.825], [8.961, 4.293, 8.582], [2.282, 7.504, 16.569], [7.429, 7.618, 11.531], [1.023, 1.485, 8.975], [3.611, 1.467, 5.907], [2.461, 5.691, 5.394], [4.84, 4.844, 11.194], [8.666, 0.412, 7.504], [9.709, 2.325, 12.429], [1.766, 6.825, 7.64], [1.038, 10.371, 9.078], [6.324, 6.992, 7.579], [8.022, 4.401, 9.882], [3.621, 2.314, 12.444], [6.371, 1.542, 8.374], [6.106, 6.777, 5.974], [9.21, 0.768, 12.169], [8.414, 3.063, 7.652], [5.112, 5.533, 5.571], [2.371, 9.846, 9.758], [1.471, 6.856, 6.031], [6.544, 7.619, 10.125], [10.384, 9.905, 10.109], [4.819, 0.511, 5.23], [3.314, 0.826, 11.788], [8.879, 8.308, 6.911], [3.901, 3.512, 11.321], [3.632, 4.993, 7.617], [3.628, 3.132, 5.584], [1.622, 7.239, 12.132], [0.325, 2.604, 11.275], [9.693, 9.822, 11.568], [8.466, 8.842, 11.374], [1.202, 9.896, 5.977], [1.726, 8.403, 5.497], [7.828, 4.669, 11.47], [1.096, 9.805, 7.581], [4.09, 7.516, 8.66], [7.354, 10.024, 5.498], [8.604, 3.511, 12.298], [3.745, 8.565, 11.367], [10.476, 2.459, 9.703], [10.402, 6.494, 5.764], [3.958, 10.261, 24.214], [9.214, 10.256, 24.226], [5.104, 1.508, 24.648], [2.343, 10.238, 20.303], [9.342, 2.112, 19.917], [0.178, 3.256, 22.83], [1.2, 5.014, 21.032], [5.43, 6.76, 22.829], [5.1, 5.01, 24.644], [0.148, 7.549, 18.278], [3.954, 6.757, 24.214], [7.96, 3.256, 22.644], [5.548, 10.152, 20.329], [1.296, 1.508, 23.112], [10.717, 5.477, 16.5], [9.24, 9.032, 18.112], [1.117, 10.831, 15.133], [9.045, 10.371, 20.814], [0.181, 10.257, 22.831], [7.956, 6.759, 22.643], [1.464, 1.509, 20.974], [7.531, 1.519, 15.689], [5.535, 9.845, 18.382], [1.29, 8.506, 23.108], [6.141, 7.975, 17.522], [2.368, 3.528, 20.579], [6.622, 8.562, 21.089], [2.664, 1.512, 24.587], [7.119, 0.785, 17.539], [10.358, 8.502, 24.642], [3.939, 6.68, 20.421], [5.1, 8.508, 24.645], [7.92, 7.528, 18.444], [6.79, 1.385, 21.078], [7.918, 1.508, 24.605], [7.657, 6.8, 20.344], [3.955, 3.257, 24.216], [3.949, 8.916, 20.515], [2.703, 6.754, 22.625], [4.807, 8.308, 16.094], [1.292, 5.006, 23.109], [2.709, 10.268, 22.627], [2.381, 2.651, 13.432], [5.436, 10.261, 22.835], [7.595, 3.077, 20.345], [9.304, 5.764, 20.099], [2.661, 5.009, 24.583], [9.212, 3.253, 24.226], [0.175, 6.755, 22.826], [7.841, 10.293, 19.298], [7.915, 8.508, 24.6], [6.546, 5.008, 23.126], [10.357, 5.005, 24.644], [6.856, 4.924, 20.917], [2.708, 3.255, 22.626], [4.279, 5.661, 14.667], [2.661, 8.51, 24.577], [2.231, 10.848, 18.249], [0.368, 1.585, 18.517], [5.517, 6.943, 19.207], [9.21, 6.754, 24.225], [0.1, 10.278, 19.476], [7.914, 5.007, 24.6], [7.964, 10.265, 22.644], [0.477, 6.875, 20.179], [10.362, 1.505, 24.647], [1.333, 8.574, 21.061], [6.55, 1.509, 23.129], [6.438, 6.115, 16.447], [5.434, 3.258, 22.836], [6.545, 8.509, 23.126], [3.017, 1.955, 15.906], [1.894, 2.973, 18.736], [0.524, 2.601, 16.479], [4.049, 1.062, 20.172], [4.646, 10.413, 14.41], [2.374, 6.738, 19.404], [3.159, 9.854, 16.214], [9.376, 0.682, 17.346], [10.025, 8.77, 16.252], [5.867, 1.221, 14.599], [9.252, 8.393, 20.525], [4.656, 7.846, 13.9], [5.302, 1.0, 16.514], [9.13, 10.539, 15.001], [3.956, 4.626, 20.418], [7.548, 9.393, 16.722], [10.246, 2.258, 13.939], [5.26, 4.881, 15.902], [2.516, 8.801, 14.057], [6.594, 2.458, 18.686], [1.449, 2.063, 15.084], [0.584, 7.114, 16.372], [7.034, 10.817, 13.685], [0.418, 7.224, 14.453], [4.084, 2.259, 18.096], [5.94, 3.388, 15.269], [8.275, 6.211, 11.682]]}, "notes_on_the_results": {"known_limit": "Where our DFT code holds a lanthanide's 4f shell in the core, it uses pslibrary's PAW files with an added f projector. That projector was set by agreement with VASP, so a repeat in VASP isn't wholly independent. "}, "run_times": ["melt and quench of 2 cells with the learned potential PET-MAD, 64 runs (170 atoms): 2,472 to 7,018 s each on 4 vCPUs (AMD EPYC, Intel Xeon).", "r²SCAN relaxation in our DFT code, 126 runs (170 atoms): 130 to 1,284 s each on 16 vCPUs (AMD EPYC, Intel Xeon).", "HSE06 single point in our DFT code, 4 runs (170 atoms): 498 to 1,972 s each on 16 vCPUs (AMD EPYC, Intel Xeon)."]}